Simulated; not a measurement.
{"formula": "FePt", "space_group": "I4_1/amd", "property": "relaxed structure and formation energy", "method": {"name": "r²SCAN", "program": "our DFT code", "known_error": "On magnetic metals in our tests, it missed measured formation enthalpies by 0.08 eV per atom and volumes by 2% on average. Its competing phases and elements may have used any of our builds. Put on one zero, their energies agreed within 0.13 meV per atom in nine of ten, but about one magnetic run in fifty ended in another state."}, "notes": ["A learned potential took the relaxation's first steps, and DFT finished it. No distortion of lower symmetry was looked for, except any that an order of spins or orbitals brings, so the crystal may be unstable against one.", "The values with spin–orbit coupling rest on a further run, with no atom moved and the spins started along c. All the others leave it out. In our tests on six compounds, our DFT code and VASP differed by 0.01 eV per atom on average in the coupling's effect on the formation energy.", "The hull is built from a list of measured and predicted phases of these elements, in the same method. Most of those were relaxed by a learned potential and then loosely by DFT, which in a few left the potential's cell as it was.", "In our tests the cohesive energies of 22 transition metals missed by 0.4 eV per atom on average, and a compound carries its elements' errors in proportion.", "The states at the Fermi level are averaged over about 0.1 eV.", "The formation energy is relative to ferromagnetic bcc Fe and fcc Pt.", "r²SCAN puts the magnetic metals Cr, Fe and Co too low in energy beside many of their compounds, so one that has been made can seem unstable, most of all where that element is among its competing phases. In our tests, the formation energies of CoSb, Co₂P, Zr₂Co, HfCo₂, FeGe, FeSi and Cr₃Si lay about 0.1 to 0.2 eV per atom above measured ones, but those of Pt's alloys with Cr or Fe (CrPt₃, FePt, FePt₃ and Fe₃Pt) lay about as far below.", "r²SCAN can give a metal moments that are too large, or that the real one lacks, and can choose the wrong order."], "values": {"formation_energy_eV_per_atom": -0.279, "energy_above_hull_meV_per_atom": 63, "cohesive_energy_eV_per_atom": 5.45, "band_gap_eV": 0.0, "states_at_fermi_level_per_eV_per_atom": 0.74, "unenhanced_sommerfeld_coefficient_mJ_per_K2_per_mol_of_atoms": 1.74, "density_g_per_cm3": 14.9, "volume_Å3_per_atom": 13.98, "magnetic_order": "ferromagnetic", "kind_of_order_is_decided_in_this_method": true, "net_moment_μB_per_formula_unit": 3.61, "formation_energy_with_spin_orbit_eV_per_atom": -0.267, "band_gap_with_spin_orbit_eV": 0.0, "states_at_fermi_level_with_spin_orbit_per_eV_per_atom": 0.72, "dimensions_of_bonding": 3, "is_polar": false, "nearest_neighbours_Å": {"Fe–Pt": 2.67}, "neighbours": {"Fe": "8 Pt (4 at 2.67 and 4 at 2.72 Å) and 4 Fe at 2.72 Å [cuboctahedron]", "Pt": "8 Fe (4 at 2.67 and 4 at 2.72 Å) and 4 Pt at 2.72 Å [cuboctahedron]"}, "lowest_mixture_of_other_formulas": [{"formula": "Fe3Pt2", "space_group": "P4/mmm", "share_of_atoms": 0.556, "formation_energy_eV_per_atom": -0.271, "structure_is_by_analogy": true}, {"formula": "Fe3Pt5", "space_group": "Cmmm", "share_of_atoms": 0.444, "formation_energy_eV_per_atom": -0.318, "structure_is_from": "Alexandria"}], "energy_above_that_mixture_meV_per_atom": 13}, "measured": ["Measured on PtFe (P4/mmm): band gap 0 eV (metallic, no gap).", "Measured on PtFe (tetraferroplatinum, P4/mmm): density 15.07 g/cm³.", "Measured on PtFe (P4/mmm): density 15.5 g/cm³ (equiatomic permanent-magnet alloy).", "Measured on FePt (P4/mmm): formation enthalpy -0.2384 eV/atom (high-temperature direct synthesis calorimetry).", "Measured on FePt (P4/mmm): formation enthalpy -45.9 kJ/mol (give or take 0.02).", "Measured on FePt (L1_0, P4/mmm): saturation moment per atom 1.7 μB (approximate value, magnetometry).", "Measured on FePt (P4/mmm): saturation moment per atom 1.7 μB (magnetization).", "Measured on FePt (P4/mmm): volume 13.80 Å³/atom (diffraction)."], "structure": {"origin_choice": 2, "cell": {"a": 3.769, "c": 7.873}, "sites": [["Fe", "4a", 0, 0.75, 0.125], ["Pt", "4b", 0, 0.25, 0.375]], "relaxed_in": "r²SCAN", "before_relaxation": {"source": "a calculated one from the Alexandria database", "space_group": "I4_1/amd", "origin_choice": 2, "cell": {"a": 3.797, "c": 7.829}, "sites": [["Fe", "4a", 0, 0.75, 0.125], ["Pt", "4b", 0, 0.25, 0.375]]}}, "notes_on_the_results": {"notes": ["The crystal lies 63 meV per atom above another structure of this formula, a measured one (COD 1540807) in space group P4/mmm. That structure has a formation energy of −0.341 eV per atom and 13.9 Å³ per atom, and is listed with 2 atoms in its primitive cell. On its own mesh of k-points, that structure's gap is zero in r²SCAN."]}, "run_times": {"relaxation_and_ground_state": ["The learned potential PET-OMat, first guess at the structure, which DFT may not use (4 atoms): 8 s on 4 vCPUs (Intel Xeon).", "Our DFT code, r²SCAN single point, 7 runs: from 6 s (4 atoms, 864 k-points, light settings) to 15 s (8 atoms, 432 k-points, spin-polarised, light settings) on 4 vCPUs (AMD EPYC), summing to 65 s.", "Our DFT code, r²SCAN single point, 7 runs (spin-polarised): from 8 s (8 atoms, 512 k-points, light settings) to 20 s (16 atoms, 400 k-points) on 16 vCPUs (AMD EPYC), summing to 90 s.", "Our DFT code, r²SCAN relaxation, 2 runs (4 atoms, 800 k-points, spin-polarised): 16 s (6 steps) and 25 s (7 steps) on 4 vCPUs (AMD EPYC).", "Our DFT code, r²SCAN relaxation, 3 runs (spin-polarised): from 17 s (4 atoms, 3,888 k-points, 5 steps) to 23 s (16 atoms, 200 k-points, 7 steps) on 16 vCPUs (AMD EPYC), summing to 60 s.", "Our DFT code, r²SCAN single point with band energies (4 atoms, 3,888 k-points, bands at 336 k-points, spin-polarised): 10 s on 16 vCPUs (AMD EPYC).", "Our DFT code, r²SCAN single point with density of states (4 atoms, 15×15×15 k-mesh, spin-polarised): 13 s on 16 vCPUs (AMD EPYC).", "Our DFT code, r²SCAN+SOC single point with density of states (4 atoms, 15×15×15 k-mesh): 24 s on 16 vCPUs (AMD EPYC).", "Together these used 60 vCPU-minutes."]}}